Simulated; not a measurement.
{"formula": "AgSCN", "space_group": "C2/c", "property": "phonon spectrum", "method": {"name": "harmonic phonons by finite displacements in r²SCAN", "program": "The DFT code for the forces and phonopy 4.13 for the interpolation, with our own scripts for the force constants and sums", "known_error": "In our tests of r²SCAN on insulators without moments, the highest optical frequency at Γ, without any longitudinal shift, was typically 1.3% from the measured one (91 crystals) and the entropy at 298 K 1.2% (62), with nine in ten within about 6 and 4%, but one soft polar mode was 30% too low."}, "notes": ["The force constants are from frozen waves at 6 distinct wavevectors, on a superlattice that is at least 11 Å across.", "The LO–TO splitting is from Born charges and ε∞ found by perturbation theory with r²SCAN.", "The optical frequencies at Γ are without the shift of the longitudinal modes.", "The sums over the modes are given whether or not the crystal survives to each temperature, and leave out anharmonicity and thermal expansion.", "An instability between the calculated wavevectors could be missed, as could a weak one to a uniform strain.", "The Debye temperature is that of a Debye spectrum with the same mean frequency, and can lie far from the usual one, which rests on the sound waves.", "Wavevectors q are in the reciprocal axes of the conventional cell.", "The remaining notes are on the crystal's structure and ground state.", "r²SCAN puts Cu's and Ag's filled d levels too high, so such a compound's gap is typically 0.6 to 1.1 eV too narrow, and can close."], "caution": "Some of these results are doubtful; see the notes after them.", "values": {"has_imaginary_modes": false, "highest_frequency_cm-1": 2197, "optical_frequencies_at_gamma_cm-1": [23, 32, 43, 43, 44, 51, 52, 55, 59, 71, 81, 98, 102, 114, 124, 128, 129, 132, 141, 153, 164, 186, 207, 207, 209, 249, 251, 251, 262, 431, 435, 436, 445, 454, 455, 462, 463, 789, 796, 797, 800, 2178, 2178, 2183, 2184], "highest_longitudinal_frequency_at_gamma_cm-1": 2197, "frequencies_at_zone_boundary_cm-1": {"q = (1/2, 1/2, 0)": [18, 22, 27, 28, 38, 46, 50, 54, 55, 55, 66, 66, 70, 75, 95, 108, 123, 123, 129, 140, 143, 148, 152, 160, 183, 202, 208, 209, 250, 253, 258, 265, 433, 433, 440, 441, 453, 455, 462, 462, 790, 793, 795, 796, 2179, 2180, 2186, 2196], "q = (1, 0, 0)": [22, 23, 24, 29, 45, 50, 50, 51, 56, 62, 64, 74, 83, 84, 101, 112, 114, 126, 133, 133, 138, 152, 154, 163, 174, 184, 216, 230, 247, 249, 265, 267, 429, 436, 440, 440, 453, 454, 460, 464, 788, 791, 792, 794, 2180, 2183, 2187, 2190], "q = (1, 0, 1/2)": [22, 22, 28, 28, 45, 45, 54, 54, 62, 62, 70, 70, 90, 90, 100, 100, 125, 125, 130, 130, 146, 146, 161, 161, 182, 182, 220, 220, 254, 254, 260, 260, 432, 432, 440, 440, 454, 454, 462, 462, 790, 790, 792, 792, 2182, 2182, 2188, 2188], "q = (1/2, 1/2, 1/2)": [23, 24, 32, 32, 40, 47, 47, 50, 53, 59, 70, 74, 79, 90, 90, 105, 113, 119, 132, 134, 138, 146, 155, 161, 194, 198, 209, 213, 248, 248, 259, 263, 431, 436, 438, 442, 453, 454, 462, 463, 789, 793, 796, 796, 2178, 2181, 2188, 2190], "q = (0, 0, 1/2)": [25, 25, 27, 27, 38, 38, 52, 52, 56, 56, 67, 67, 78, 78, 97, 97, 114, 114, 128, 128, 138, 138, 163, 163, 189, 189, 210, 210, 251, 251, 260, 260, 432, 432, 442, 442, 454, 454, 462, 462, 792, 792, 799, 799, 2180, 2180, 2183, 2183]}, "dispersion_cm-1": {"(ζ, 0, 0)": {"ζ = 0": [0, 0, 0, 23, 34, 43, 43, 44, 51, 55, 59, 70, 71, 81, 98, 102, 115, 124, 129, 131, 132, 141, 153, 164, 186, 207, 208, 209, 249, 251, 255, 262, 432, 435, 437, 445, 454, 455, 462, 463, 791, 796, 797, 800, 2178, 2183, 2184, 2195], "ζ = 1/2*": [18, 18, 28, 28, 37, 44, 50, 52, 58, 59, 63, 67, 70, 82, 95, 104, 117, 118, 129, 135, 140, 146, 160, 161, 181, 196, 211, 224, 251, 254, 254, 261, 432, 434, 438, 443, 454, 454, 462, 463, 792, 792, 795, 797, 2181, 2182, 2184, 2193], "ζ = 1": [22, 23, 24, 29, 45, 50, 50, 51, 56, 62, 64, 74, 83, 84, 101, 112, 114, 126, 133, 133, 138, 152, 154, 163, 174, 184, 216, 230, 247, 249, 265, 267, 429, 436, 440, 440, 453, 454, 460, 464, 788, 791, 792, 794, 2180, 2183, 2187, 2190]}, "(0, ζ, 0)": {"ζ = 0": [0, 0, 0, 23, 32, 43, 44, 51, 52, 52, 55, 71, 71, 81, 98, 102, 113, 124, 128, 129, 141, 145, 153, 164, 186, 207, 208, 209, 250, 251, 251, 262, 431, 435, 437, 445, 454, 455, 462, 463, 789, 796, 797, 800, 2178, 2178, 2184, 2195], "ζ = 1/2*": [18, 19, 34, 34, 38, 44, 46, 49, 53, 56, 66, 72, 77, 78, 97, 109, 116, 121, 126, 130, 135, 149, 158, 162, 194, 203, 206, 218, 247, 249, 258, 261, 430, 437, 438, 442, 453, 455, 462, 462, 790, 793, 794, 796, 2179, 2182, 2186, 2193], "ζ = 1": [22, 23, 24, 29, 45, 50, 50, 51, 56, 62, 64, 74, 83, 84, 101, 112, 114, 126, 133, 133, 138, 152, 154, 163, 174, 184, 216, 230, 247, 249, 265, 267, 429, 436, 440, 440, 453, 454, 460, 464, 788, 791, 792, 794, 2180, 2183, 2187, 2190]}, "(0, 0, ζ)": {"ζ = 0": [0, 0, 0, 23, 35, 43, 43, 44, 51, 55, 59, 71, 71, 81, 98, 102, 118, 124, 129, 129, 132, 141, 153, 164, 186, 207, 208, 209, 249, 251, 255, 262, 432, 435, 437, 445, 454, 455, 462, 463, 790, 796, 797, 800, 2178, 2183, 2183, 2184], "ζ = 1/4*": [16, 16, 25, 29, 31, 39, 47, 48, 51, 58, 60, 72, 78, 81, 88, 105, 112, 121, 127, 131, 135, 140, 157, 164, 185, 201, 209, 209, 249, 254, 255, 262, 432, 434, 439, 444, 454, 455, 462, 463, 790, 794, 798, 800, 2179, 2182, 2183, 2183], "ζ = 1/2": [25, 25, 27, 27, 38, 38, 52, 52, 56, 56, 67, 67, 78, 78, 97, 97, 114, 114, 128, 128, 138, 138, 163, 163, 189, 189, 210, 210, 251, 251, 260, 260, 432, 432, 442, 442, 454, 454, 462, 462, 792, 792, 799, 799, 2180, 2180, 2183, 2183]}}, "density_of_states": {"bin_width_cm-1": 200, "percent_of_modes": [53, 13, 17, 8, 0, 0, 0, 0, 0, 0, 8]}, "mean_frequency_cm-1": 402, "mean_frequency_by_element_cm-1": {"Ag": 72, "C": 744, "N": 541, "S": 252}, "debye_temperature_of_the_mean_frequency_K": 772, "widest_gap_cm-1": 1378, "branch_groups": [{"branches": 24, "range_cm-1": [0, 165], "kinetic_energy_percent": {"Ag": 44, "N": 26, "S": 22}}, {"branches": 4, "range_cm-1": [174, 230], "kinetic_energy_percent": {"S": 64, "N": 22, "C": 11}}, {"branches": 4, "range_cm-1": [245, 267], "kinetic_energy_percent": {"S": 52, "Ag": 33}}, {"branches": 4, "range_cm-1": [429, 445], "kinetic_energy_percent": {"C": 75, "N": 20}}, {"branches": 4, "range_cm-1": [453, 464], "kinetic_energy_percent": {"C": 74, "N": 16}}, {"branches": 4, "range_cm-1": [788, 800], "kinetic_energy_percent": {"N": 39, "S": 38, "C": 23}}, {"branches": 4, "range_cm-1": [2178, 2197], "kinetic_energy_percent": {"C": 59, "N": 41}}], "zero_point_energy_meV_per_atom": 74.8, "vibrational_free_energy_meV_per_atom": {"50 K": 73, "100 K": 68, "200 K": 47, "298 K": 18, "600 K": -108, "1000 K": -328}, "vibrational_entropy_J_per_K_mol_atoms": {"50 K": 6.9, "100 K": 14.2, "200 K": 24.7, "298 K": 32.2, "600 K": 46.8, "1000 K": 58.4}, "isochoric_heat_capacity_J_per_K_mol_atoms": {"50 K": 8.2, "100 K": 12.9, "200 K": 17.4, "298 K": 19.6, "600 K": 22.1, "1000 K": 23.4}, "isochoric_specific_heat_at_298_K_J_per_g_K": 0.472, "mean_on_site_force_constant_N_per_m": {"Ag": 68, "C": 771, "N": 635, "S": 223}, "rms_displacement_along_one_axis_at_298_K_Å": null, "rms_displacement_along_one_axis_at_0_K_Å": null, "rms_displacement_by_axis_at_298_K_Å": null}, "measured": ["Measured: heat capacity 63 J/(mol K), or 15.8 J/(K·mol of atoms) (298 K).", "Measured: heat capacity 15 cal/(mol K) (thiocyanate, 298 K).", "Measured: heat capacity 63 J/(mol K) (298 K).", "Measured: highest zone-centre phonon 2150 cm⁻¹ (powder, Raman).", "Measured: standard entropy 131 J/(mol K) (298 K).", "Measured: standard entropy 32.75 J/(K·mol of atoms) (298 K)."], "structure": {"cell": {"a": 8.723, "b": 8.075, "c": 8.14, "beta": 94.03}, "sites": [["Ag", "8f", 0.0957, 0.1427, 0.0996], ["C", "8f", 0.1425, 0.3934, 0.6106], ["N", "8f", 0.0572, 0.2977, 0.548], ["S", "8f", 0.2392, 0.0311, 0.802]], "relaxed_in": "r²SCAN", "starting_structure": "a measured one from the Crystallography Open Database"}, "ground_state": {"method": "r²SCAN", "program": "dft", "energy_above_hull_meV_per_atom": 268, "magnetic_order": "none"}, "notes_on_the_results": {"notes": ["No mode is imaginary at the wavevectors that were calculated. Between them the interpolation dips to 5i cm⁻¹ in a few modes, which is probably its own error. Calculated directly at q = (1/4, 0, −1/4), where it gave 4i, the lowest mode is 13 cm⁻¹.", "The zone's boundary is listed only where a wave doubles the cell. The softest mode there has 86% of its kinetic energy on Ag. Ag moves furthest.", "The displacements are unsettled and may be far off, and the sums at 50 to 200 K are less sure than the rest, since they rest on the longest waves, which the interpolation makes too soft.", "The dispersion's lines are in the reciprocal axes of the conventional cell, and run from Γ up to the wave that doubles the primitive cell. A point with * is interpolated, which is least sure for the lowest branches, and can make a real mode imaginary. At ζ = 0 the longitudinal modes have their shift for that direction. Here the interpolation may well make the lowest modes too soft."]}, "run_times": {"this_property": ["r²SCAN single point, 26 runs (16 atoms, 64 k-points): 21 to 36 s each on 4 vCPUs (AMD EPYC), summing to 14 min.", "r²SCAN single point, 96 runs: from 13 s (32 atoms, 32 k-points) to 4.6 min (128 atoms, 8 k-points) on 16 vCPUs (AMD EPYC), summing to 61 min.", "r²SCAN DFPT permittivity and Born charges with their ground state (16 atoms, 60 k-points, further k-points of its own for the field's response): 22 s on 16 vCPUs (AMD EPYC).", "phonopy, phonon spectrum and thermal properties from given force constants (16 atoms): 11 s on 4 vCPUs (Intel Xeon).", "phonopy, phonon density of states from given force constants (16 atoms): 5 s on 4 vCPUs (Intel Xeon).", "phonopy, phonon dispersion from given force constants (16 atoms): 2 s on 4 vCPUs (Intel Xeon).", "Together these used 17 vCPU-hours."]}}